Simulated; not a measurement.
{"formula": "LiAg2AlF6", "space_group": "Fm-3m", "property": "electric field gradients and quadrupole couplings", "method": {"name": "r²SCAN", "program": "dft", "known_error": "In our tests on 74 crystals, 83 quadrupole couplings of various elements lay typically 10% from the measured ones, and within 25% four times in five, though small ones can be far off."}, "notes": ["The gradients are for atoms at rest. Vzz is the tensor's principal value of largest size.", "The remaining notes are on the crystal's structure and ground state.", "r²SCAN puts Cu's and Ag's filled d levels too high, so such a compound's gap is typically 1 to 2 eV too narrow, and can close."], "structure": {"cell": {"a": 7.623}, "sites": [["Li", "4a", 0, 0, 0], ["Ag", "8c", 0.25, 0.25, 0.25], ["Al", "4b", 0.5, 0.5, 0.5], ["F", "24e", 0.2627, 0, 0]], "relaxed_in": "r²SCAN", "starting_structure": "a calculated one from the Open Quantum Materials Database"}, "values": {"sites": {"Li": {"Vzz_1e21_V_per_m2": 0.0}, "Ag": {"Vzz_1e21_V_per_m2": 0.0}, "Al": {"Vzz_1e21_V_per_m2": 0.0}, "F": {"Vzz_1e21_V_per_m2": 4.99, "asymmetry": 0.0, "Vzz_axis": "along ⟨100⟩ (along its bonds to Al and Li)"}}}, "ground_state": {"method": "r²SCAN", "program": "dft", "energy_above_hull_meV_per_atom": 0, "magnetic_order": "none"}, "notes_on_the_results": {"notes": ["Among the atoms of F, Vzz lies along 3 different directions.", "By Löwdin's projections, F's p orbital along the axis of Vzz holds 1.87 electrons, and the two across it 1.92 each on average. These counts move charge from anions to cations, so they compare only between sites with like neighbours, and to about 0.03 electron. In our tests an imbalance of under 0.2 electron followed the gradient poorly."]}, "run_times": {"this_property": ["r²SCAN single point with electric field gradients (10 atoms, 7×7×7 k-mesh): 4 s on 4 vCPUs (AMD EPYC).", "r²SCAN single point (10 atoms, 7×7×7 k-mesh): 3 s on 4 vCPUs (AMD EPYC).", "Together these used 28 vCPU-seconds."]}}